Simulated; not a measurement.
{"formula": "Hf2Fe3Si", "space_group": "P6_3/mmc", "property": "magnetic ground state among collinear orders", "method": {"name": "r²SCAN", "program": "dft", "known_error": "On metals of V to Ni other than oxides and halides in our tests, it told rightly whether a magnet has a net moment or is an antiferromagnet in 82 of 96, made strong magnets' net moments 14% too large on average, and gave moments to 13 of 22 that have no magnetic order. Its competing phases and elements may have used any of our builds. Put on one zero, their energies agreed within 0.13 meV per atom in nine of ten, but about one magnetic run in fifty ended in another state."}, "notes": ["The moments are spins alone, and a site's is that within a sphere whose radius is about 0.4 of its atom's shortest bond.", "The values with spin–orbit coupling rest on a further run, with no atom moved and the spins started along c. All the others leave it out.", "The polarisation is averaged over about 0.1 eV.", "Moments that are too large can reverse the polarisation's sign, as they do in iron.", "In our tests r²SCAN made most magnetic metals' net moments too large, a few by over half. A weak moment can be several times too large, and even a large one may not be real."], "caution": "Some of these results are doubtful; see the notes after them.", "values": {"magnetic_order": "ferromagnetic", "kind_of_order_is_decided_in_this_method": true, "net_moment_μB_per_formula_unit": 4.43, "magnetisation_T": 0.61, "site_moments_μB": {"Hf": -0.45, "Fe": 2.09, "Si": -0.04}, "spin_polarisation_at_fermi_level_percent": 15, "with_spin_orbit": {"sizes_of_spin_moments_μB": {"Hf": 0.45, "Fe": 2.08}, "net_spin_moment_μB_per_formula_unit": 4.39}, "without_it_on_the_same_k_points": {"sizes_of_spin_moments_μB": {"Hf": 0.46, "Fe": 2.08}, "net_spin_moment_μB_per_formula_unit": 4.36}, "list_of_orders": [{"order": "parallel spins", "energy_meV_per_magnetic_atom": 0}, {"order": "spins opposed in none of the Fe–Fe pairs at 2.42 Å, none at 2.51 Å and 1/4 at 4.28 Å", "energy_meV_per_magnetic_atom": 11.0}, {"order": "spins opposed in none of the Fe–Fe pairs at 2.42 Å, none at 2.51 Å and half at 4.28 Å", "energy_meV_per_magnetic_atom": 28}, {"order": "spins opposed in none of the Fe–Fe pairs at 2.42 Å, 2/3 at 2.51 Å and half at 4.28 Å", "energy_meV_per_magnetic_atom": 142}]}, "structure": {"cell": {"a": 4.936, "c": 8.052}, "sites": [["Hf", "4f", "1/3", "2/3", 0.0636], ["Fe", "6h", 0.8303, 0.6606, 0.25], ["Si", "2a", 0, 0, 0]], "relaxed_in": "r²SCAN", "starting_structure": "a calculated one from the Materials Project"}, "ground_state": {"method": "r²SCAN", "program": "dft", "energy_above_hull_meV_per_atom": 0}, "notes_on_the_results": {"notes": ["By their coarse meshes of k-points, the list's energies can be several meV off.", "The opposed moments on Hf are too small to count in the order's name, and over 0.5 μB they would make it ferrimagnetic.", "This is the lowest state found from 16 collinear starts. The list's distances and energies, per Fe, are from rougher runs with fewer k-points, on the structure relaxed from parallel spins. With the two compared states relaxed and with the full k-points, the best other state lies 9.5 meV per Fe higher. The list leaves out further states, from +231 up."]}}